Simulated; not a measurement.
{"formula": "Pb15TiO17", "space_group": "Pmm2", "property": "orbital make-up of the electronic states", "method": {"name": "r²SCAN+rVV10, with Löwdin's projections of the states", "program": "our DFT code", "known_error": "In our tests on 61 crystals, our DFT code and VASP agreed within 0.05 eV on a centre and 1 point on a share nine times in ten, but another choice of orbitals often changes a share by 10 to 60% of itself, and typically moves a centre by 0.1 eV, or by 0.3 for an early metal's d and 0.7 for a metal's p."}, "notes": ["Our DFT code projects the states on free atoms' orbitals, made orthogonal by Löwdin's method, and our own script averages over energy, so counts and shares are approximate.", "A shell's centre is the mean energy of the middle 80% of its filled states, over all its element's atoms, and its marks are the means around their 10% and 90% points. Its count includes its share of the bonds, so a formally empty shell has one too.", "What a shell has below the lowest energy that is counted, as in the 2s bands of N, O and F, is left out, so its count can be short.", "Energies are from the valence-band top, and states are counted down to −12 eV, or −17 for Pb 6s. A shell may have gaps between its marks, so its centre is a mean and needn't be a level. Weight in a distant band can pull a mark far out, and the centre too.", "The shares of the highest filled and the lowest empty state are means over any states that are degenerate with them. Those within 0.3 eV can differ, since a flatter band nearby can outweigh that state.", "The rest of the states lies in shells that aren't named, such as most elements' outer s, or in no orbital, as between the atoms. Most metals' empty p shells aren't projected on, so their neighbours' counts and shares take in part of that weight.", "These states are calculated without spin–orbit coupling, which would split Pb 6p.", "The remaining notes are on the crystal's structure and ground state.", "The gap in r²SCAN+rVV10 is typically 20 to 30% too narrow, by our tests."], "values": {"filled_shells": {"Pb 6s": {"electrons_per_atom": 1.7, "centre_eV": -6.42, "lower_mark_eV": -8.2, "upper_mark_eV": -1.2}, "Pb 6p": {"electrons_per_atom": 1.2, "centre_eV": -3.07, "lower_mark_eV": -5.5, "upper_mark_eV": -1.2}, "Ti 3d": {"electrons_per_atom": 2.0, "centre_eV": -3.6, "lower_mark_eV": -5.3, "upper_mark_eV": -2.1}, "O 2p": {"electrons_per_atom": 4.9, "centre_eV": -2.85, "lower_mark_eV": -6.0, "upper_mark_eV": -1.2}}, "shares_within_0.3_eV_of_the_valence_band_top_percent": {"O 2p": 61, "Pb 6s": 29, "Pb 6p": 7, "the rest": 3}, "shares_within_0.3_eV_of_the_conduction_band_bottom_percent": {"Pb 6p": 75, "O 2p": 4, "Pb 6s": 2, "the rest": 18}, "shares_of_the_highest_filled_state_percent": {"O 2p": 61, "Pb 6s": 32, "Pb 6p": 4, "the rest": 4}, "shares_of_the_lowest_empty_state_percent": {"Pb 6p": 78, "O 2p": 2, "Pb 6s": 1, "Ti 3d": 1, "the rest": 19}}, "structure": {"cell": {"a": 3.824, "b": 32.884, "c": 4.895}, "sites": [["Pb", "1a", 0, 0, 0], ["Pb", "2g", 0, 0.1264, 0], ["Pb", "2g", 0, 0.2527, 1], ["Pb", "2g", 0, 0.3792, 0.9961], ["Pb", "2h", 0.5, 0.0632, 0.5201], ["Pb", "2h", 0.5, 0.1896, 0.5202], ["Pb", "2h", 0.5, 0.3159, 0.52], ["Pb", "2h", 0.5, 0.4425, 0.4988], ["Ti", "1b", 0, 0.5, 0.9132], ["O", "1b", 0, 0.5, 0.2666], ["O", "1c", 0.5, 0, 0.7419], ["O", "1d", 0.5, 0.5, 0.7923], ["O", "2g", 0, 0.0632, 0.7782], ["O", "2g", 0, 0.1895, 0.7782], ["O", "2g", 0, 0.3159, 0.7779], ["O", "2g", 0, 0.444, 0.7815], ["O", "2h", 0.5, 0.1264, 0.742], ["O", "2h", 0.5, 0.2528, 0.742], ["O", "2h", 0.5, 0.379, 0.74]], "relaxed_in": "r²SCAN+rVV10", "starting_structure": "a calculated one from the Materials Project"}, "ground_state": {"method": "r²SCAN+rVV10", "program": "our DFT code", "energy_above_hull_meV_per_atom": 5, "magnetic_order": "none"}, "run_times": {"this_property": ["Our DFT code, r²SCAN+rVV10 single point with density of states (33 atoms, 105 k-points, 540-point k-mesh for the density of states): 3.5 min on 16 vCPUs (AMD EPYC)."]}}